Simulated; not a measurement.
{"formula": "C14H14Cu2I2N4", "space_group": "C2/c", "property": "effective masses", "method": {"name": "r²SCAN+rVV10 without spin–orbit coupling or phonons, as the bare bands' conductivity masses, averaged over each edge's carriers at 300 K", "program": "The DFT code and BoltzTraP2 26.3.1"}, "notes": ["A carrier's mass is the harmonic mean over directions.", "The distance to the next band is the least at one k-point, among the states within 0.1 eV of the edge.", "A density-of-states mass gives the effective density of states at 300 K, and can lie under the conductivity mass where a band isn't parabolic.", "Spin–orbit coupling on its heavy atoms can change the masses markedly.", "Values are capped at 50 mₑ. A heavier mass is only rough, and the interpolation's noise can make it far too light.", "Coordinates of k are in the reciprocal axes of the conventional cell.", "The remaining notes are on the crystal's structure and ground state.", "r²SCAN binds monovalent Cu in halides too weakly against divalent Cu and the metal, by 0.3 to 0.5 eV for each Cu atom in our tests against measurement. So it makes the real CuCl, CuBr and CuI unstable, and halides with less Cu too stable.", "r²SCAN+rVV10 puts Cu's and Ag's filled d levels too high, so such a compound's gap is typically 0.6 to 1.1 eV too narrow, and can close."], "caution": "Some of these results are doubtful; see the notes after them.", "structure": {"cell": {"a": 9.278, "b": 13.716, "c": 13.859, "beta": 105.63}, "sites": [["Cu", "4e", 0, 0.0122, 0.25], ["Cu", "4e", 0, 0.201, 0.25], ["C", "8f", 0.0027, 0.2371, 0.9945], ["C", "8f", 0.0049, 0.319, 0.4404], ["C", "8f", 0.0507, 0.3992, 0.303], ["C", "8f", 0.071, 0.0785, 0.5725], ["C", "8f", 0.077, 0.151, 0.5044], ["C", "8f", 0.0859, 0.2451, 0.9246], ["C", "8f", 0.0923, 0.1668, 0.8633], ["N", "8f", 0.0138, 0.0842, 0.8629], ["N", "8f", 0.0301, 0.3099, 0.3544], ["H", "8f", -0.0109, 0.3916, 0.4692], ["H", "8f", 0.0299, 0.4648, 0.3425], ["H", "8f", 0.1363, 0.0123, 0.577], ["H", "8f", 0.1451, 0.1417, 0.4526], ["H", "8f", 0.1465, 0.3112, 0.9179], ["H", "8f", 0.1672, 0.4008, 0.2996], ["H", "8f", 0.1596, 0.1707, 0.8104], ["I", "8f", 0.2501, 0.1095, 0.2687]], "relaxed_in": "r²SCAN+rVV10", "starting_structure": "a measured one from the Crystallography Open Database"}, "values": {"electron_mass_mₑ": 6.5, "electron_masses_by_direction_mₑ": {"at 16° from c": 3.3, "at 16° from the normal to the bc plane": 12, "along b": 14}, "electron_density_of_states_mass_mₑ": 10, "effective_density_of_conduction_states_at_300_K_per_cm3": 8e+20, "conduction_bottom_at": "near k = (0.47, 0, −0.47)", "distance_to_the_next_conduction_band_eV": 0.0, "hole_mass_mₑ": "over 50", "hole_masses_by_direction_mₑ": {"along b": 39, "at 18° from a": "over 50", "at 18° from the normal to the ab plane": "over 50"}, "hole_density_of_states_mass_mₑ": 22, "effective_density_of_valence_states_at_300_K_per_cm3": 2.5e+21, "valence_top_at": "zone-boundary point k = (0, 1, 0)", "distance_to_the_next_valence_band_eV": 0.0}, "ground_state": {"method": "r²SCAN+rVV10", "program": "dft", "energy_above_hull_meV_per_atom": 231, "magnetic_order": "none"}, "notes_on_the_results": {"notes": ["The valence band comes within 0.02 eV of its top at a point near k = (0.47, 0, −0.47) too.", "Holes, whose edge lies at the zone-boundary point k = (0, 1, 0): 39.2 mₑ along b, 100 at 18° from a and 290 at 18° from the normal to the ab plane, with a harmonic mean of 77. Their band comes within 0.02 eV of that edge at a point near k = (0.47, 0, −0.47), where the gap counts as direct. Their density-of-states mass, with all bands and valleys, is 21.6 mₑ. At the edge's own wavevector, the next band lies 0.01 eV lower. Among the states within 0.1 eV of the edge, that vertical distance falls to zero.", "The gap of these bands, 1.07 eV, is well under HSE06's with spin–orbit coupling, 2.03, so their edges may be other states than the real ones, or have other shapes.", "The remaining notes are on the crystal's structure and ground state.", "Its volume ends 5% smaller than in the measured structure from which it began. The calculation leaves out thermal and zero-point expansion."], "on_the_method": {"known_error": "We have no test on bands as narrow as its electrons' and holes', whose masses depend strongly on the functional, and whose real carriers often hop as small polarons."}}, "run_times": {"this_property": ["r²SCAN+rVV10 single point with band energies, 7 runs (72 atoms, 12 k-points): from 10 s (bands at 2 k-points) to 6.5 min (bands at 320 k-points) on 16 vCPUs (Intel Xeon), summing to 16 min.", "BoltzTraP2, band interpolation and Boltzmann transport (72 atoms, 12 bands, 428 irreducible k-points): 8 s on 4 vCPUs (AMD EPYC).", "Together these used 4.3 vCPU-hours."]}}